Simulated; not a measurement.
{"material": "amorphous BInO₃ on 4H-SiC", "family": "amorphous insulators on GaN and silicon carbide", "design": {"channel": "4H-SiC", "host": "B", "guest": "In", "share": 0.5, "nitrogen": 0}, "what": "one cell of amorphous BInO₃", "formula": "In25B25O75", "method": "Quenched from the melt with the learned potential PET-MAD, which also gave the vibrations, and relaxed with its cell in r²SCAN (our DFT code). The gap with vibrations is from one snapshot, so its difference from the gap at rest is noisy. A gap is at Γ. It passes over one filled level for every 20 anions, and up to as many empty ones that are spread over fewer than ten atoms. The optical permittivity is from r²SCAN in VASP.", "check_against_measurements": {"summary": "Barriers for holes were compared with 18 photoemission values from three groups, mostly of simple oxides on GaN. A change of insulator within one group's values was 0.63 eV off, against 1.03 eV for predicting no change, but among the metal oxides alone it was hardly better than predicting no change. Barriers for electrons failed the same check (1.6 eV off, no better than no change), and oxynitrides, the interface's own dipole and the other properties are unchecked.", "properties": {"barrier for holes": {"bar": "missed, with an error in a change of 0.63 eV, where 0.5 was allowed and predicting no change gives 1.03", "least_change_taken_as_resolved": "0.65 eV"}}, "failed": {"barrier for electrons": "an error in a change of 1.63 eV, against a bar of 0.50 and 1.60 for predicting no change"}}, "known_limit": "Against 12 measured cases on GaN and SiC, ten of this method's conduction edges were within about 0.8 eV, as often high as low. MgO's was about 3 eV too low, and that of an oxide of Al and Ti 1.5 eV too high. So a change in the barrier for electrons between insulators was no better than predicting none.", "caveats": ["By our own rule, a cell is partly crystallised if its cations' strongest Bragg peak is over half a perfect crystal's. Glassy ones have 0.15 to 0.4 of it, and some lie between.", "The hybrid's gaps of these glasses can miss those of real films by about 2 eV either way. Silica's is 9.9 eV against a measured 8.9 (Afanas'ev and Stesmans, 2000), and MgO's barriers on GaN are 2.3 eV for holes and 0.1 for electrons, against a measured 1.2 and 2.8 (Supardan and colleagues, 2019)."], "quench_ps": 14.1, "partly_crystallised": false, "density_g_cm3": 4.402, "optical_permittivity_zz": 3.003, "gap_ev": {"r2scan": 2.817, "hse06": 3.891, "dielectric_dependent_pbe0": 5.448, "dielectric_dependent_pbe0_with_vibrations": 5.313}, "cations": {"B": {"anions_around": 3.04, "median_bond_angstrom": 1.381}, "In": {"anions_around": 5.48, "median_bond_angstrom": 2.167}}, "largest_force_left_ev_angstrom": 0.066, "structure_from_learned_potential": {"lattice_angstrom": [[11.854, 0.0, 0.0], [0.0, 11.854, 0.0], [0.0, 0.0, 11.854]], "sites_fractional": [["O", 0.6249, 0.732, 0.0352], ["O", 0.8803, 0.2387, 0.6446], ["In", 0.0716, 0.233, 0.9496], ["O", 0.2021, 0.2777, 0.3198], ["In", 0.6334, 0.7988, 0.7482], ["O", 0.3261, 0.6919, 0.8285], ["O", 0.808, 0.0413, 0.8099], ["B", 0.7142, 0.2235, 0.3404], ["B", 0.5584, 0.8404, 0.4061], ["O", 0.5657, 0.6743, 0.8483], ["O", 0.3541, 0.2853, 0.5141], ["O", 0.1951, 0.8155, 0.1803], ["In", 0.344, 0.2457, 0.2217], ["B", 0.2607, 0.6441, 0.413], ["O", 0.2636, 0.7191, 0.5034], ["B", 0.8685, 0.6764, 0.854], ["O", 0.9851, 0.9807, 0.7591], ["In", 0.6909, 0.6977, 0.1977], ["O", 0.8288, 0.6289, 0.2746], ["B", 0.1872, 0.4443, 0.0328], ["O", 0.1618, 0.7558, 0.7383], ["O", 0.7833, 0.4973, 0.1294], ["O", 0.2916, 0.4702, 0.9936], ["B", 0.454, 0.3652, 0.7447], ["O", 0.6286, 0.1266, 0.7972], ["O", 0.7266, 0.881, 0.6208], ["B", 0.0829, 0.69, 0.6861], ["O", 0.2577, 0.03, 0.7564], ["O", 0.9147, 0.9415, 0.5046], ["O", 0.4222, 0.0894, 0.8467], ["O", 0.4765, 0.7913, 0.472], ["B", 0.3906, 0.933, 0.1204], ["In", 0.5131, 0.6197, 0.4011], ["O", 0.045, 0.2242, 0.7657], ["O", 0.593, 0.9498, 0.4091], ["O", 0.566, 0.5639, 0.2313], ["B", 0.7945, 0.957, 0.2245], ["In", 0.1129, 0.0637, 0.672], ["O", 0.6931, 0.0873, 0.9811], ["O", 0.9772, 0.2566, 0.1044], ["B", 0.9185, 0.0402, 0.8373], ["O", 0.1727, 0.4501, 0.1495], ["In", 0.9238, 0.4756, 0.0071], ["In", 0.1082, 0.6142, 0.2009], ["O", 0.3963, 0.0327, 0.5453], ["O", 0.0196, 0.6425, 0.0512], ["In", 0.8925, 0.8515, 0.6685], ["O", 0.9715, 0.7311, 0.8783], ["In", 0.5113, 0.1063, 0.4252], ["O", 0.524, 0.3875, 0.4891], ["B", 0.7252, 0.3366, 0.9288], ["O", 0.0167, 0.7405, 0.6043], ["B", 0.2199, 0.9225, 0.2249], ["In", 0.5004, 0.047, 0.6928], ["O", 0.443, 0.3386, 0.8547], ["O", 0.4787, 0.8735, 0.7033], ["O", 0.4861, 0.9867, 0.0992], ["O", 0.2055, 0.2299, 0.0851], ["O", 0.9893, 0.4002, 0.6789], ["O", 0.153, 0.6444, 0.3646], ["O", 0.3845, 0.8155, 0.1062], ["In", 0.6262, 0.915, 0.0351], ["B", 0.8566, 0.5402, 0.2116], ["O", 0.4266, 0.4685, 0.7066], ["O", 0.8378, 0.5776, 0.8971], ["O", 0.6045, 0.7634, 0.3336], ["B", 0.9085, 0.8938, 0.3962], ["In", 0.8375, 0.1625, 0.0555], ["O", 0.7151, 0.3739, 0.5558], ["O", 0.0651, 0.58, 0.7169], ["O", 0.6527, 0.3169, 0.0237], ["In", 0.3515, 0.8541, 0.5882], ["In", 0.1115, 0.8071, 0.4587], ["O", 0.9589, 0.0889, 0.9349], ["B", 0.0508, 0.7005, 0.9563], ["B", 0.2194, 0.7219, 0.8354], ["B", 0.0769, 0.4777, 0.6624], ["O", 0.1823, 0.9482, 0.3278], ["O", 0.2454, 0.1558, 0.9122], ["O", 0.7552, 0.327, 0.3025], ["O", 0.6791, 0.3477, 0.8267], ["In", 0.3979, 0.5398, 0.8599], ["O", 0.0121, 0.3574, 0.4073], ["O", 0.3958, 0.1935, 0.0513], ["B", 0.6984, 0.0462, 0.8619], ["In", 0.4041, 0.5255, 0.1414], ["O", 0.7429, 0.8758, 0.1592], ["B", 0.2891, 0.7599, 0.1374], ["In", 0.8653, 0.3193, 0.4773], ["O", 0.3719, 0.1142, 0.328], ["O", 0.5053, 0.5699, 0.0001], ["O", 0.4924, 0.2864, 0.6624], ["In", 0.7423, 0.0074, 0.4969], ["O", 0.2944, 0.9862, 0.1612], ["O", 0.1625, 0.7235, 0.9382], ["O", 0.8061, 0.7375, 0.7763], ["O", 0.6108, 0.1899, 0.3082], ["O", 0.812, 0.9279, 0.3388], ["O", 0.2822, 0.6476, 0.1443], ["O", 0.188, 0.9337, 0.5574], ["O", 0.8258, 0.0596, 0.1924], ["B", 0.9725, 0.2873, 0.7002], ["B", 0.5687, 0.6607, 0.9611], ["B", 0.6272, 0.4392, 0.5135], ["O", 0.9653, 0.4952, 0.2068], ["In", 0.0576, 0.332, 0.2367], ["O", 0.6409, 0.5477, 0.4889], ["O", 0.9807, 0.8218, 0.3517], ["O", 0.6218, 0.119, 0.574], ["O", 0.0945, 0.4151, 0.9633], ["O", 0.3469, 0.5824, 0.3708], ["O", 0.1321, 0.1643, 0.5332], ["O", 0.6474, 0.9339, 0.8648], ["B", 0.3086, 0.0893, 0.8362], ["B", 0.2879, 0.1926, 0.0162], ["O", 0.7834, 0.1697, 0.4188], ["O", 0.4592, 0.3719, 0.1955], ["B", 0.4511, 0.3237, 0.5531], ["In", 0.2472, 0.0705, 0.4417], ["In", 0.5308, 0.21, 0.9363], ["In", 0.637, 0.3995, 0.1897], ["In", 0.6964, 0.2495, 0.6832], ["In", 0.1804, 0.3293, 0.4868], ["O", 0.8397, 0.3232, 0.9478], ["O", 0.1657, 0.4584, 0.5965]]}, "structure_after_r2scan": {"lattice_angstrom": [[11.902, -0.054, 0.029], [-0.054, 11.64, 0.096], [0.029, 0.096, 11.819]], "sites_fractional": [["O", 0.6253, 0.7262, 0.04], ["O", 0.8796, 0.2394, 0.6465], ["In", 0.0712, 0.2274, 0.9495], ["O", 0.2027, 0.2536, 0.3206], ["In", 0.6301, 0.7883, 0.7484], ["O", 0.3231, 0.6982, 0.8393], ["O", 0.8089, 0.0269, 0.8078], ["B", 0.723, 0.2351, 0.349], ["B", 0.5554, 0.8476, 0.4007], ["O", 0.5626, 0.663, 0.8555], ["O", 0.3737, 0.2973, 0.4954], ["O", 0.1884, 0.8187, 0.1752], ["In", 0.342, 0.2309, 0.2118], ["B", 0.26, 0.6425, 0.408], ["O", 0.2635, 0.7179, 0.4976], ["B", 0.8647, 0.6685, 0.849], ["O", 0.986, 0.9744, 0.7567], ["In", 0.6912, 0.689, 0.2031], ["O", 0.8277, 0.6193, 0.2857], ["B", 0.1836, 0.439, 0.038], ["O", 0.1631, 0.7583, 0.7385], ["O", 0.7736, 0.5008, 0.1329], ["O", 0.2867, 0.4652, 0.9979], ["B", 0.4553, 0.3854, 0.7349], ["O", 0.633, 0.1212, 0.7951], ["O", 0.7214, 0.8821, 0.6207], ["B", 0.0859, 0.6903, 0.6862], ["O", 0.2545, 0.0159, 0.7642], ["O", 0.9143, 0.9388, 0.5031], ["O", 0.4212, 0.1035, 0.8284], ["O", 0.4741, 0.7974, 0.4693], ["B", 0.3883, 0.9357, 0.1181], ["In", 0.5134, 0.6222, 0.4101], ["O", 0.0438, 0.2236, 0.7676], ["O", 0.5915, 0.9593, 0.4043], ["O", 0.5648, 0.5572, 0.246], ["B", 0.788, 0.9511, 0.2288], ["In", 0.117, 0.0565, 0.6719], ["O", 0.699, 0.0771, 0.9791], ["O", 0.9852, 0.2312, 0.1104], ["B", 0.9187, 0.031, 0.8358], ["O", 0.1684, 0.4443, 0.1563], ["In", 0.9205, 0.4759, 0.0138], ["In", 0.1004, 0.6112, 0.2001], ["O", 0.396, 0.0365, 0.5479], ["O", 0.0102, 0.6478, 0.0526], ["In", 0.8878, 0.8486, 0.6661], ["O", 0.9662, 0.7275, 0.8724], ["In", 0.5104, 0.1191, 0.4281], ["O", 0.5392, 0.4127, 0.4835], ["B", 0.7259, 0.3304, 0.9425], ["O", 0.0176, 0.74, 0.6054], ["B", 0.2146, 0.9271, 0.2184], ["In", 0.5083, 0.0381, 0.6899], ["O", 0.4481, 0.3557, 0.8466], ["O", 0.4768, 0.864, 0.7027], ["O", 0.4851, 0.989, 0.0968], ["O", 0.2104, 0.2277, 0.0772], ["O", 0.9993, 0.3966, 0.6611], ["O", 0.152, 0.6405, 0.3617], ["O", 0.3802, 0.8161, 0.109], ["In", 0.6247, 0.9109, 0.0389], ["B", 0.8503, 0.533, 0.2166], ["O", 0.4195, 0.4892, 0.7009], ["O", 0.8365, 0.5668, 0.8931], ["O", 0.5978, 0.7697, 0.3268], ["B", 0.9056, 0.888, 0.3969], ["In", 0.8401, 0.1495, 0.0574], ["O", 0.7247, 0.3926, 0.564], ["O", 0.0744, 0.576, 0.7143], ["O", 0.65, 0.3109, 0.0337], ["In", 0.3491, 0.8539, 0.587], ["In", 0.1099, 0.8049, 0.4558], ["O", 0.9583, 0.0797, 0.9333], ["B", 0.0435, 0.704, 0.9551], ["B", 0.2167, 0.7276, 0.8397], ["B", 0.0871, 0.4779, 0.6522], ["O", 0.1758, 0.9539, 0.3206], ["O", 0.2469, 0.1651, 0.8991], ["O", 0.7663, 0.3412, 0.3147], ["O", 0.6813, 0.3365, 0.8381], ["In", 0.3945, 0.5422, 0.8675], ["O", 0.021, 0.357, 0.4068], ["O", 0.399, 0.197, 0.0374], ["B", 0.6999, 0.0369, 0.861], ["In", 0.3977, 0.5267, 0.1595], ["O", 0.7477, 0.8684, 0.1579], ["B", 0.2819, 0.761, 0.1353], ["In", 0.8718, 0.3316, 0.4814], ["O", 0.3801, 0.1024, 0.3223], ["O", 0.496, 0.5682, 0.0141], ["O", 0.5004, 0.309, 0.6548], ["In", 0.7406, 0.0091, 0.4948], ["O", 0.2914, 0.9917, 0.1541], ["O", 0.1544, 0.7312, 0.9398], ["O", 0.8015, 0.7278, 0.7701], ["O", 0.6171, 0.2103, 0.3138], ["O", 0.8062, 0.9177, 0.3427], ["O", 0.2726, 0.6465, 0.1415], ["O", 0.188, 0.9329, 0.552], ["O", 0.8081, 0.061, 0.2028], ["B", 0.9755, 0.2856, 0.6973], ["B", 0.565, 0.6543, 0.9702], ["B", 0.6402, 0.4638, 0.5236], ["O", 0.9579, 0.4861, 0.2031], ["In", 0.0573, 0.319, 0.2389], ["O", 0.6465, 0.5776, 0.513], ["O", 0.9784, 0.8176, 0.3502], ["O", 0.6225, 0.1264, 0.5724], ["O", 0.0886, 0.412, 0.9709], ["O", 0.3481, 0.5832, 0.3646], ["O", 0.1466, 0.1682, 0.5412], ["O", 0.6421, 0.9254, 0.8647], ["B", 0.3083, 0.0918, 0.8272], ["B", 0.2915, 0.1979, 0.0031], ["O", 0.7894, 0.1745, 0.4246], ["O", 0.4515, 0.3666, 0.201], ["B", 0.4647, 0.3424, 0.5428], ["In", 0.2476, 0.0727, 0.4345], ["In", 0.5333, 0.2188, 0.9229], ["In", 0.6293, 0.3894, 0.2012], ["In", 0.6991, 0.2537, 0.6835], ["In", 0.1919, 0.3311, 0.4805], ["O", 0.8396, 0.3189, 0.9632], ["O", 0.1761, 0.4649, 0.5848]]}, "run_times": ["r²SCAN and HSE06 on the channel's crystal in our DFT code (8 atoms): 8 s on 16 vCPUs (Intel Xeon).", "melt, quench and vibrations of the glass with PET-MAD, 6 runs (125 atoms): 1,385 to 3,505 s each on 4 vCPUs (AMD EPYC, Intel Xeon).", "r²SCAN relaxation of the glass in our DFT code, 6 runs (125 atoms): 205 to 581 s each on 16 vCPUs (AMD EPYC, Intel Xeon).", "levels of the glass in our DFT code, once with HSE06 and twice with dielectric-dependent PBE0, 6 runs (125 atoms): 385 to 1,865 s each on 16 vCPUs (AMD EPYC, Intel Xeon).", "melt and quench of the insulator on the channel with PET-MAD, 10 runs (295 atoms): 1,582 to 6,451 s each on 16 vCPUs (AMD EPYC).", "r²SCAN relaxation of the stack in our DFT code, 10 runs (391 atoms): 190 to 1,084 s each on 16 vCPUs (AMD EPYC, Intel Xeon)."]}